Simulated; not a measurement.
{"formula": "Ba12Au6Sn", "space_group": "Im-3", "property": "magnetic moments under pressure", "method": {"name": "r²SCAN, from cells of slightly less and more volume with the shape and atoms relaxed, at 0 K", "program": "dft", "known_error": "In our tests of r²SCAN on three strongly magnetic metals, the net moment's fall with pressure was within 12% of the measured one in two of them, but three times too small in YFe₂, and in 29 crystals whose d ln m/d ln V was 1 or more, another meta-GGA found no magnetic order in half, and typically differed by a factor of two in the rest."}, "notes": ["The values leave out spin–orbit coupling.", "The remaining notes are on the crystal's structure and ground state.", "r²SCAN can give a metal moments that are too large, or that the real one lacks, and can choose the wrong order."], "caution": "The crystal's structure or ground state is in some doubt; see the notes after the results.", "values": {"log_moment_slope_with_log_volume": 2.28, "hydrostatic_bulk_modulus_GPa": 18.3}, "structure": {"cell": {"a": 11.566}, "sites": [["Ba", "24g", 0, 0.1769, 0.3027], ["Au", "12e", 0.1274, 0, 0.5], ["Sn", "2a", 0, 0, 0]], "relaxed_in": "r²SCAN", "starting_structure": "a calculated one from the Alexandria database"}, "ground_state": {"method": "r²SCAN", "program": "dft", "energy_above_hull_meV_per_atom": 37, "magnetic_order": "ferromagnetic"}, "notes_on_the_results": {"notes": ["With 2% less and more volume (steps of 0.02 in ln V), and the shape and atoms relaxed, in the same magnetic order, the pressure changes by +0.38 and −0.35 GPa, which is a bulk modulus of 18.3 GPa.", "The integral of the spin density's size, which is 0.21 μB per atom, changes by −4.79% when squeezed and by +4.32% when stretched, so d ln m/d ln V is 2.28. The net moment changes by −0.068 and +0.061 μB per formula unit.", "The remaining notes are on the crystal's structure and ground state.", "In its magnetic order, a distortion shifts atoms by up to 0.02 Å, which is averaged out in the structure that is given."]}, "run_times": {"this_property": ["r²SCAN relaxation in a fixed cell, 7 runs (19 atoms, 108 k-points, spin-polarised): from 2.5 min (1 step) to 8.9 min (4 steps) on 16 vCPUs (Intel Xeon), summing to 41 min."]}}